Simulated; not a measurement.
{"formula": "V6O13", "space_group": "C2/m", "property": "the elastic constants, and the bulk, shear and Young's moduli", "method": {"name": "small strains, starting from the crystal as relaxed in revPBE+D3", "program": "our DFT code", "run_in": "revPBE+D3", "as_run": ["Our DFT code strained the relaxed crystal, in revPBE+D3."], "in_general": "The cell is strained slightly along each independent direction, its atoms are relaxed, and the elastic constants are read from the stresses, in the ground state's own method and magnetic order. The moduli are Hill's means for a dense polycrystal at 0 K. They say how a perfect crystal gives at first, and nothing of when it yields or breaks. Our DFT code, VASP or ABINIT gives the forces and stresses, and our own scripts fit the constants to them. Outside our DFT code they also relax the atoms, and they correct VASP's stress for its cutoff.", "caveats": ["The ground state's runs didn't search the filling of the open d or f shell, so a state of lower energy, perhaps with a gap, may have been missed."]}, "notes": ["Our DFT code strained the relaxed crystal, in revPBE+D3."], "structure": {"cell": {"a": 11.879, "b": 3.67, "c": 10.178, "beta": 100.74}, "sites": [["V", "4i", 0.0883, 0, 0.6379], ["V", "4i", 0.1468, 0, -0.0029], ["V", "4i", 0.2092, 0, 0.3612], ["O", "2a", 0, 0, 0], ["O", "4i", 0.0641, 0, 0.4073], ["O", "4i", 0.1133, 0, 0.8042], ["O", "4i", 0.176, 0, 0.1972], ["O", "4i", 0.2543, 0, 0.5962], ["O", "4i", 0.321, 0, 0.9991], ["O", "4i", 0.3798, 0, 0.3859]], "relaxed_in": "revPBE+D3", "starting_structure": "a measured one from the Crystallography Open Database"}, "values": {"bulk_modulus_in_GPa": 170, "shear_modulus_in_GPa": 66, "Young's_modulus_in_GPa": 175}, "notes_on_the_results": {"notes": ["Elastic constants in GPa (atoms relaxed under strains of about 2%, x along a and y in the plane of a and b): C₁₁ = 281, C₁₂ = 165, C₁₃ = 92.6, C₂₂ = 344, C₂₃ = 98.7, C₃₃ = 236, C₄₄ = 59.1, C₅₅ = 61.4, C₆₆ = 50.2, C₁₅ = 0.6, C₂₅ = −0.3, C₃₅ = 4.5, C₄₆ = −1.8.", "A polycrystal, by Hill's mean: bulk modulus 170 GPa, shear modulus 65.9 GPa, Young's modulus 175 GPa, Poisson's ratio 0.33."]}, "run_times": {"this_calculation": ["Our DFT code, revPBE+D3 relaxation in a fixed cell for the elastic constants, 9 runs (19 atoms, 980 k-points, spin-polarised): from 3.7 min (6 steps) to 11 min (8 steps) on 16 vCPUs (AMD EPYC), summing to 65 min."]}}